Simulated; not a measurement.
{"formula": "CaNpCl6", "space_group": "R-3", "property": "effective masses", "method": {"name": "r²SCAN+rVV10 without spin–orbit coupling or phonons, as the bare bands' conductivity masses, averaged over each edge's carriers at 300 K", "program": "The DFT code and BoltzTraP2 26.3.1"}, "notes": ["A carrier's mass is the harmonic mean over directions.", "The distance to the next band is the least at one k-point, among the states within 0.1 eV of the edge.", "A density-of-states mass is that of one band with both spins which would hold as many carriers.", "Spin–orbit coupling splits a degenerate valence top, and can make the holes' density-of-states mass lighter.", "The moments are held in their order, which a real crystal may have lost at 300 K. Another order, even of nearly the same energy, can halve or double a heavy mass.", "In reality an actinide's 5f bands are much changed by spin–orbit coupling and by correlation, which are left out, so the figures for any edge that is made of them are only a rough guide.", "Coordinates of k are in the reciprocal axes of the conventional cell.", "The remaining notes are on the crystal's structure and ground state.", "A partly filled 5f shell has several states in r²SCAN, and a calculation can end in one that is up to 0.1 eV per atom above the lowest, with another gap and another ranking of the magnetic orders.", "The ground state's moments on neptunium are the spins alone, without the orbital moments that spin–orbit coupling brings. The real moments on neptunium, and their order, may be quite different, or they may vanish.", "r²SCAN puts the filled 5f levels of neptunium too high and the empty ones too low, so the real gap may be much wider than r²SCAN's, as it was by 1.5 to 2 eV in our tests of three dioxides.", "With spin–orbit coupling a gap in r²SCAN+rVV10 is usually too narrow, so it needn't be nearer the real one than the gap without.", "r²SCAN+rVV10 can choose the wrong magnetic order, or give one to a crystal that really has none."], "caution": "Some of these results are doubtful; see the notes after them.", "structure": {"cell": {"a": 6.505, "c": 18.397}, "sites": [["Ca", "3a", 0, 0, 0], ["Np", "3b", 0, 0, 0.5], ["Cl", "18f", 0.0115, 0.3328, 0.2485]], "relaxed_in": "r²SCAN+rVV10", "starting_structure": "a calculated one from the Alexandria database"}, "values": {"electron_mass_mₑ": 18, "electron_masses_by_direction_mₑ": {"in the ab plane": 22, "along c": 13}, "electron_density_of_states_mass_mₑ": 11, "effective_density_of_conduction_states_at_300_K_per_cm3": 9.6e+20, "conduction_bottom_at": "zone-boundary point k = (0, 0, 1.5)", "distance_to_the_next_conduction_band_of_its_spin_eV": 0.0, "distance_to_the_conduction_bottom_of_the_other_spin_eV": 0.54, "hole_mass_mₑ": 14, "hole_masses_by_direction_mₑ": {"in the ab plane": 21, "along c": 8.7}, "hole_density_of_states_mass_mₑ": 11, "effective_density_of_valence_states_at_300_K_per_cm3": 9.8e+20, "valence_top_at": "Γ", "distance_to_the_next_valence_band_of_its_spin_eV": 0.0, "distance_to_the_valence_top_of_the_other_spin_eV": 1.04}, "ground_state": {"method": "r²SCAN+rVV10", "program": "dft", "energy_above_hull_meV_per_atom": 0, "magnetic_order": "ferromagnetic", "kind_of_order_is_decided_in_this_method": false}, "notes_on_the_results": {"notes": ["Two bands of one spin meet at the valence top, to within 5 meV.", "HSE06 puts the conduction bottom at zone-boundary point k = (0.5, 0, 0.5), so the electrons' masses may differ from these.", "The gap of these bands, 1.76 eV, is well under HSE06's, 3.50, so their edges may be other states than the real ones, or have other shapes.", "The remaining notes are on the crystal's structure and ground state.", "The magnetic order is undecided, since the lowest states are too close to rank with confidence.", "The gap depends on the order: in r²SCAN+rVV10 and on the same k-points, another state, with opposed spins and no net moment, has a gap that is 0.06 eV wider."], "on_the_method": {"known_error": "We have no test on magnets or on bands as narrow as its electrons' and holes', whose masses depend strongly on the functional, and whose real carriers often hop as small polarons."}}, "run_times": {"this_property": ["r²SCAN+rVV10 single point with band energies, 4 runs (8 atoms, 200 k-points, spin-polarised): from 25 s (bands at 43 k-points) to 98 s (bands at 320 k-points) on 16 vCPUs, summing to 3.5 min.", "BoltzTraP2, band interpolation and Boltzmann transport (8 atoms, 7 bands, 289 irreducible k-points): 6 s on 4 vCPUs (AMD EPYC).", "Together these used 57 vCPU-minutes."]}}